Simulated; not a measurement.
{"formula": "PrNbO4", "space_group": "C2/c", "property": "orbital make-up of the electronic states", "method": {"name": "r²SCAN, with Löwdin's projections of the states", "program": "our DFT code", "known_error": "In our tests on 61 crystals, our DFT code and VASP agreed within 0.05 eV on a centre and 1 point on a share nine times in ten, but another choice of orbitals often changes a share by 10 to 60% of itself, and typically moves a centre by 0.1 eV, or by 0.3 for an early metal's d and 0.7 for a metal's p."}, "notes": ["Our DFT code projects the states on free atoms' orbitals, made orthogonal by Löwdin's method, and our own script averages over energy, so counts and shares are approximate.", "A shell's centre is the mean energy of the middle 80% of its filled states, over all its element's atoms, and its marks are the means around their 10% and 90% points. Its count includes its share of the bonds, so a formally empty shell has one too.", "What a shell has below the lowest energy that is counted, as in the 2s bands of N, O and F, is left out, so its count can be short.", "Energies are from the valence-band top, and states are counted down to −12 eV. A shell may have gaps between its marks, so its centre is a mean and needn't be a level. Weight in a distant band can pull a mark far out, and the centre too.", "The shares of the highest filled and the lowest empty state are means over any states that are degenerate with them. Those within 0.3 eV can differ, since a flatter band nearby can outweigh that state.", "The rest of the states lies in shells that aren't named, such as most elements' outer s, or in no orbital, as between the atoms. Most metals' empty p shells aren't projected on, so their neighbours' counts and shares take in part of that weight.", "The d shell of Pr is wide enough to take in part of the neighbours' states, so its weight in the filled states can be too high.", "The remaining notes are on the crystal's structure and ground state.", "Pr is calculated as trivalent, with its 4f electrons held in the core, so their moment and levels are left out. Its PAW file is pslibrary's, regenerated with an added f projector that was set by agreement with VASP.", "Pr's filled 4f level can really lie above the anions' bands, and narrow the gap greatly.", "The gap in r²SCAN is usually too narrow, unless a real 4f level lies inside it."], "structure": {"cell": {"a": 7.382, "b": 11.471, "c": 5.237, "beta": 132.08}, "sites": [["Pr", "4e", 0, 0.1281, 0.25], ["Nb", "4e", 0, 0.6097, 0.25], ["O", "8f", 0.1516, 0.2932, 0.6595], ["O", "8f", 0.2419, 0.4658, 0.1787]], "relaxed_in": "r²SCAN", "starting_structure": "a calculated one from the Materials Project"}, "values": {"filled_shells": {"Pr 5d": {"electrons_per_atom": 1.1, "centre_eV": -2.66, "lower_mark_eV": -3.9, "upper_mark_eV": -1.0}, "Nb 4d": {"electrons_per_atom": 2.6, "centre_eV": -3.18, "lower_mark_eV": -4.0, "upper_mark_eV": -1.8}, "O 2p": {"electrons_per_atom": 4.8, "centre_eV": -1.92, "lower_mark_eV": -3.7, "upper_mark_eV": -0.4}}, "shares_within_0.3_eV_of_the_valence_band_top_percent": {"O 2p": 96, "Pr 5d": 1, "Nb 4d": 1, "the rest": 2}, "shares_within_0.3_eV_of_the_conduction_band_bottom_percent": {"Nb 4d": 66, "Pr 5d": 16, "O 2p": 14, "the rest": 4}, "shares_of_the_highest_filled_state_percent": {"O 2p": 98, "the rest": 2}, "shares_of_the_lowest_empty_state_percent": {"Nb 4d": 62, "Pr 5d": 28, "O 2p": 5, "the rest": 5}}, "ground_state": {"method": "r²SCAN", "program": "our DFT code", "energy_above_hull_meV_per_atom": 0, "magnetic_order_without_4f_moments": "none"}, "run_times": {"this_property": ["Our DFT code, r²SCAN single point with density of states (12 atoms, 6×6×6 k-mesh, 12×12×12 k-mesh for the density of states): 37 s on 16 vCPUs (AMD EPYC)."]}}